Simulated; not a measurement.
{"series": "Sn adatoms on faces of Cu", "what_changes": "the face", "about": "These values are gathered from the members' own records, and the series may have further members that aren't given here. A pair of members is compared in the methods that have both. The methods disagree on it if two put it in opposite orders, each by more than any stated margin, and it's otherwise too close to tell if one is within that margin. Signs are counted likewise. A percentage is null where the mean size is within the margin. Agreement between methods doesn't show that they're right.", "quantities": [{"quantity": "barrier for hopping, in the easiest direction, in eV", "methods_and_checks": ["Plane-wave PAW in the DFT code. Sites and paths were searched on a learned potential that was corrected to each member's first method, and were converged in every semilocal one, while any hybrid's values are single points. A barrier for hopping is the highest saddle on the lowest route that was found from the adatom's lowest site to a copy of it, less that site's energy. On flat faces, mostly of metals, r²SCAN+rVV10's barriers have a median error of 26% against 87 measurements, which misses our mark of 20%."], "members": [{"member": "Cu(100)", "r²SCAN+rVV10": 0.499, "PBEsol": 0.495, "RPBE": 0.429}, {"member": "Cu(110)", "r²SCAN+rVV10": 0.262, "PBEsol": 0.262, "RPBE": 0.227}, {"member": "Cu(111)", "r²SCAN+rVV10": 0.047, "PBEsol": 0.047, "RPBE": 0.044}], "agreement": {"margin": 0.02, "all methods": {"on_each_member's_sign": {"agree": 3, "disagree": 0}, "on_each_pair's_order": {"agree": 3, "disagree": 0}}, "PBEsol against r²SCAN+rVV10": {"on_each_member's_sign": {"agree": 3, "disagree": 0}, "on_each_pair's_order": {"agree": 3, "disagree": 0}, "mean_difference": -0.00133, "mean_absolute_difference_as_percent_of_the_mean_size": 0.5, "mean_absolute_difference_in_changes_between_members_as_percent_of_their_mean_size": 0.9}, "RPBE against r²SCAN+rVV10": {"on_each_member's_sign": {"agree": 3, "disagree": 0}, "on_each_pair's_order": {"agree": 3, "disagree": 0}, "mean_difference": -0.036, "mean_absolute_difference_as_percent_of_the_mean_size": 13.4, "mean_absolute_difference_in_changes_between_members_as_percent_of_their_mean_size": 14.8}}}, {"quantity": "barrier for exchange with a surface atom, in eV", "methods_and_checks": ["Plane-wave PAW in the DFT code. Sites and paths were searched on a learned potential that was corrected to each member's first method, and were converged in every semilocal one, while any hybrid's values are single points. In an exchange the adatom takes a surface atom's place, and that atom becomes the adatom. On flat faces, mostly of metals, r²SCAN+rVV10's barriers have a median error of 26% against 87 measurements, which misses our mark of 20%."], "members": [{"member": "Cu(100)", "r²SCAN+rVV10": 0.868, "PBEsol": 0.858, "RPBE": 0.705}, {"member": "Cu(110)", "r²SCAN+rVV10": 0.339, "PBEsol": 0.335, "RPBE": 0.292}], "agreement": {"margin": 0.02, "all methods": {"on_each_member's_sign": {"agree": 2, "disagree": 0}, "on_each_pair's_order": {"agree": 1, "disagree": 0}}, "PBEsol against r²SCAN+rVV10": {"on_each_member's_sign": {"agree": 2, "disagree": 0}, "on_each_pair's_order": {"agree": 1, "disagree": 0}, "mean_difference": -0.007, "mean_absolute_difference_as_percent_of_the_mean_size": 1.2, "mean_absolute_difference_in_changes_between_members_as_percent_of_their_mean_size": 1.1}, "RPBE against r²SCAN+rVV10": {"on_each_member's_sign": {"agree": 2, "disagree": 0}, "on_each_pair's_order": {"agree": 1, "disagree": 0}, "mean_difference": -0.105, "mean_absolute_difference_as_percent_of_the_mean_size": 17.4, "mean_absolute_difference_in_changes_between_members_as_percent_of_their_mean_size": 21.9}}}, {"quantity": "adsorption energy, in eV", "methods_and_checks": ["Plane-wave PAW in the DFT code. Sites and paths were searched on a learned potential that was corrected to each member's first method, and were converged in every semilocal one, while any hybrid's values are single points. An adsorption energy is from the clean slab and the free atom, and is negative where the atom binds. Against 26 measured adsorption energies of metal atoms, nearly all on metals, r²SCAN+rVV10's median error is 26% (0.53 eV; always guessing the measured median gives 15%), and it binds too strongly in 21. That misses our mark of 10%."], "members": [{"member": "Cu(100)", "r²SCAN+rVV10": -4.024, "PBEsol": -4.125, "RPBE": -3.161}, {"member": "Cu(110)", "r²SCAN+rVV10": -4.417, "PBEsol": -4.521, "RPBE": -3.494}, {"member": "Cu(111)", "r²SCAN+rVV10": -3.612, "PBEsol": -3.71, "RPBE": -2.833}], "agreement": {"margin": 0.02, "all methods": {"on_each_member's_sign": {"agree": 3, "disagree": 0}, "on_each_pair's_order": {"agree": 3, "disagree": 0}}, "PBEsol against r²SCAN+rVV10": {"on_each_member's_sign": {"agree": 3, "disagree": 0}, "on_each_pair's_order": {"agree": 3, "disagree": 0}, "mean_difference": -0.101, "mean_absolute_difference_as_percent_of_the_mean_size": 2.5, "mean_absolute_difference_in_changes_between_members_as_percent_of_their_mean_size": 0.7}, "RPBE against r²SCAN+rVV10": {"on_each_member's_sign": {"agree": 3, "disagree": 0}, "on_each_pair's_order": {"agree": 3, "disagree": 0}, "mean_difference": 0.855, "mean_absolute_difference_as_percent_of_the_mean_size": 21.3, "mean_absolute_difference_in_changes_between_members_as_percent_of_their_mean_size": 17.9}}}]}